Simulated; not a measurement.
{"formula": "AgAlTe2", "space_group": "Pmn2_1", "property": "infrared spectrum", "method": {"name": "r²SCAN+rVV10, from the harmonic vibrations at Γ and the Born charges, with the response to a field in r²SCAN", "program": "dft", "known_error": "In our tests of r²SCAN on 200 measured infrared and Raman lines of 41 crystals, half of the frequencies were within 1.6% and nine in ten within 7%, soft ones worst, but no intensity was compared with a measurement."}, "notes": ["By symmetry, the optical modes are 4A2, seen in Raman spectra alone; and 7A1 + 3B1 + 7B2, seen in both Raman and infrared spectra.", "Only a few kinds of bond are examined in naming a mode's motion, so it may also stretch others.", "The lines are at their harmonic, transverse frequencies. Stability away from Γ wasn't calculated. Intensities are areas, averaged over directions and for a mole of the formula as it's written. A relative one has the largest as 100, and is null where symmetry forbids the line. Brackets give the direction of the field that is absorbed. Only the main shares of the kinetic energy are given.", "The values leave out spin–orbit coupling.", "The remaining notes are on the crystal's structure and ground state.", "r²SCAN+rVV10 puts Cu's and Ag's filled d levels too high, so such a compound's gap is typically 0.6 to 1.1 eV too narrow, and can close."], "caution": "Some of these results are doubtful; see the notes after them.", "structure": {"cell": {"a": 4.399, "b": 8.867, "c": 6.255}, "sites": [["Ag", "2a", 0, 0.1382, 0], ["Al", "2a", 0, 0.6304, 0.0398], ["Te", "2a", 0, 0.3835, 0.2838], ["Te", "2a", 0, 0.8753, 0.2414]], "relaxed_in": "r²SCAN+rVV10", "starting_structure": "a calculated one from the Alexandria database"}, "values": {"infrared_active_lines": 17, "strongest_line_cm-1": 240, "its_intensity_km_per_mol": 291, "total_intensity_km_per_mol": 865, "highest_polar_longitudinal_frequency_cm-1": 373, "lines": [{"frequency_cm-1": 18, "symmetry": "A2", "relative_intensity": null, "raman_active": true, "kinetic_energy": "Ag 55%, Te 45%"}, {"frequency_cm-1": 35, "symmetry": "A1 (∥ c)", "relative_intensity": 0, "raman_active": true, "kinetic_energy": "Ag 59%, Te 39%"}, {"frequency_cm-1": 35, "symmetry": "B1 (∥ a)", "relative_intensity": 0, "raman_active": true, "kinetic_energy": "Te 67%, Ag 23%"}, {"frequency_cm-1": 53, "symmetry": "B2 (∥ b)", "relative_intensity": 0, "raman_active": true, "kinetic_energy": "Ag 47%, Te 47%"}, {"frequency_cm-1": 65, "symmetry": "A2", "relative_intensity": null, "raman_active": true, "kinetic_energy": "Te 81%, Al 19%"}, {"frequency_cm-1": 66, "symmetry": "A1 (∥ c)", "relative_intensity": 0, "raman_active": true, "kinetic_energy": "Te 62%, Ag 24%"}, {"frequency_cm-1": 91, "symmetry": "B2 (∥ b)", "relative_intensity": 2, "raman_active": true, "kinetic_energy": "Ag 65%, Te 33%"}, {"frequency_cm-1": 107, "symmetry": "A1 (∥ c)", "relative_intensity": 0, "raman_active": true, "kinetic_energy": "Te 58%, Ag 35%"}, {"frequency_cm-1": 117, "symmetry": "A1 (∥ c)", "relative_intensity": 0, "raman_active": true, "kinetic_energy": "Te 81%, Ag 18%"}, {"frequency_cm-1": 123, "symmetry": "B2 (∥ b)", "relative_intensity": 0, "raman_active": true, "kinetic_energy": "Te 64%, Ag 34%"}, {"frequency_cm-1": 129, "symmetry": "B2 (∥ b)", "relative_intensity": 3, "raman_active": true, "kinetic_energy": "Te 80%, Ag 20%"}, {"frequency_cm-1": 142, "symmetry": "A1 (∥ c)", "relative_intensity": 9, "raman_active": true, "kinetic_energy": "Te 62%, Ag 37%"}, {"frequency_cm-1": 142, "symmetry": "B1 (∥ a)", "relative_intensity": 8, "raman_active": true, "kinetic_energy": "Te 51%, Ag 49%"}, {"frequency_cm-1": 145, "symmetry": "B2 (∥ b)", "relative_intensity": 0, "raman_active": true, "kinetic_energy": "Te 93%"}, {"frequency_cm-1": 147, "symmetry": "A2", "relative_intensity": null, "raman_active": true, "kinetic_energy": "Te 55%, Ag 45%"}, {"frequency_cm-1": 219, "symmetry": "A2", "relative_intensity": null, "raman_active": true, "kinetic_energy": "Al 81%, Te 19%", "motion": "stretches Al–Te"}, {"frequency_cm-1": 240, "symmetry": "B1 (∥ a)", "relative_intensity": 100, "raman_active": true, "kinetic_energy": "Al 84%, Te 16%", "motion": "stretches Al–Te"}, {"frequency_cm-1": 265, "symmetry": "A1 (∥ c)", "relative_intensity": 65, "raman_active": true, "kinetic_energy": "Al 80%, Te 20%", "motion": "stretches Al–Te"}, {"frequency_cm-1": 306, "symmetry": "B2 (∥ b)", "relative_intensity": 16, "raman_active": true, "kinetic_energy": "Al 95%", "motion": "stretches Al–Te"}, {"frequency_cm-1": 357, "symmetry": "B2 (∥ b)", "relative_intensity": 81, "raman_active": true, "kinetic_energy": "Al 88%", "motion": "stretches Al–Te"}, {"frequency_cm-1": 364, "symmetry": "A1 (∥ c)", "relative_intensity": 13, "raman_active": true, "kinetic_energy": "Al 88%", "motion": "stretches Al–Te"}]}, "ground_state": {"method": "r²SCAN+rVV10", "program": "dft", "energy_above_hull_meV_per_atom": 82, "magnetic_order": "none"}, "notes_on_the_results": {"notes": ["The second strongest line, at 357 cm⁻¹, is 81% as strong as the strongest, so a small error could make them change places.", "The Born charges, as means over directions and each element's atoms, are 1.06 for Ag, 2.49 for Al and −1.77 for Te. A line's dipole needn't follow from the mean Born charges, since their principal values run from −2.37 to −0.99 for Te.", "The lowest vibration at Γ, at 18 cm⁻¹, is too near zero to tell whether the crystal would distort.", "The remaining notes are on the crystal's structure and ground state.", "The crystal lies 82 meV per atom above another structure of this formula, a measured one (COD 1509169) in space group I-42d."]}, "run_times": {"this_property": ["r²SCAN+rVV10 finite-difference Γ-point phonons with their ground state (8 atoms, 144 k-points): 84 s on 16 vCPUs (AMD EPYC).", "r²SCAN DFPT permittivity and Born charges with their ground state (8 atoms, 144 k-points, further k-points of its own for the field's response): 51 s on 16 vCPUs (AMD EPYC).", "Together these used 36 vCPU-minutes."]}}